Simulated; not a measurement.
{"formula": "HgCd2S3", "space_group": "Cc", "property": "surface energy and band edges", "of": {"face": "(1 1 0)", "terminations": ["Hg, with S at 0.25 Å and Cd at 0.99 Å beneath it as cut", "S, with Hg at 0.24 Å, S at 1.00 Å and Cd at 1.23 Å beneath it as cut"]}, "method": {"name": "r²SCAN+rVV10 on a slab", "program": "dft"}, "notes": ["The cut breaks 5.9 Hg–S (2.55 to 2.56 Å) and 3.9 Cd–S (2.53 Å) bonds per nm², for the two new faces together.", "The slab's two sides differ, so its energy and stress are their means, and any pair of numbers is in the order of the terminations.", "The slab is bare and stoichiometric. A learned potential (PET-OMat) chose its cut.", "The values leave out spin–orbit coupling.", "The remaining notes are on the crystal's structure and ground state.", "Without spin–orbit coupling, a narrow gap in r²SCAN+rVV10 of a compound of Sb, Te, Hg or Tl can be too wide as well as too narrow."], "caution": "Some of these results are doubtful; see the notes after them.", "structure": {"cell": {"a": 7.182, "b": 12.436, "c": 7.188, "beta": 109.53}, "sites": [["Hg", "4a", 0, 0.0841, 0], ["Cd", "4a", 0.0001, 0.25, 0.5002], ["Cd", "4a", 0.4985, 0.0829, 0.5002], ["S", "4a", 0.3729, 0.4159, 0.123], ["S", "4a", 0.3739, 0.2483, 0.6266], ["S", "4a", 0.3774, 0.0837, 0.1266]], "relaxed_in": "r²SCAN+rVV10", "starting_structure": "a calculated one from the Alexandria database", "slab": {"atoms": 36, "thickness_A": 17.8, "surface_cell": {"a": 7.18, "b": 7.19, "gamma": 80.4}}}, "values": {"mean_surface_energy_J_per_m2": null, "ionisation_energy_eV": null, "electron_affinity_eV": null}, "ground_state": {"method": "r²SCAN+rVV10", "program": "dft", "energy_above_hull_meV_per_atom": 18, "magnetic_order": "none"}, "notes_on_the_results": {"notes": ["As cut, the slab has an electric field inside, from a polar cut or from charge that passes between its sides, and it wasn't relaxed. Another termination of this face needn't have one. Such a field tilts a slab's levels, and makes its energy depend on its thickness. So its figures are unreliable, and none is given as a value."], "on_the_method": {"known_error": "None applies, since it gives no value."}}, "run_times": {"this_property": ["The learned potential PET-OMat, first guess at the structure, which DFT may not use (12 atoms): 8 s on 4 vCPUs (AMD EPYC).", "The learned potential PET-OMat, screening and relaxations of candidate slabs, 4 runs (at most 128 atoms): from 36 s (1 face) to 5.4 min (15 faces) on 16 vCPUs, summing to 8.2 min.", "r²SCAN+rVV10 relaxation in a fixed cell (24 atoms, 16 k-points, cell with vacuum, 5 steps): 1.8 min on 4 vCPUs (Intel Xeon 6975P-C).", "r²SCAN+rVV10 relaxation in a fixed cell, 5 runs (cell with vacuum): from 73 s (60 atoms, 4 k-points, 4 steps) to 4.0 min (96 atoms, 8 k-points, 5 steps) on 16 vCPUs (AMD EPYC), summing to 12 min.", "r²SCAN+rVV10 single point, 5 runs: from 35 s (12 atoms, 96 k-points) to 4.0 min (24 atoms, 16 k-points, cell with vacuum) on 4 vCPUs, summing to 6.8 min.", "r²SCAN+rVV10 single point, 15 runs: from 14 s (12 atoms, 136 k-points) to 3.7 min (36 atoms, 64 k-points, cell with vacuum) on 16 vCPUs (AMD EPYC), summing to 26 min.", "r²SCAN+rVV10 single point with band energies, 3 runs (cell with vacuum): from 79 s (36 atoms, 16 k-points, bands at 20 k-points) to 5.8 min (96 atoms, 9 k-points, bands at 14 k-points) on 16 vCPUs (AMD EPYC), summing to 12 min.", "r²SCAN+rVV10 single point with band energies, 2 runs (12 atoms, bands at 1 k-point): 18 s (4×4×4 k-mesh) and 19 s (63 k-points) on 4 vCPUs (AMD EPYC).", "HSE06 single point (12 atoms, 63 k-points): 34 s on 16 vCPUs (AMD EPYC).", "HSE06 single point, 2 runs (cell with vacuum): 5.7 min (24 atoms, 9 k-points) and 54 min (60 atoms, 3 k-points) on 16 vCPUs (AMD EPYC).", "HSE06 single point (60 atoms, 4 k-points, cell with vacuum): 50 min on 32 vCPUs (AMD EPYC).", "Together these used 58 vCPU-hours.", "These runs were for 5 cuts of its faces together."]}}